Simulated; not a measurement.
{"formula": "PdPtBi4", "space_group": "P2_1/c", "property": "relaxed structure and formation energy", "method": {"name": "r²SCAN+rVV10", "program": "dft"}, "notes": ["A learned potential took the relaxation's first steps, and DFT finished it. No distortion of lower symmetry was looked for, except any that an order of spins or orbitals brings, so the crystal may be unstable against one.", "The hull is built from a list of measured and predicted phases of these elements, in the same method. Most of those were relaxed by a learned potential and then loosely by DFT, which in a few left the potential's cell as it was.", "In our tests the cohesive energies of 22 transition metals missed by 0.4 eV per atom on average, and a compound carries its elements' errors in proportion.", "Without spin–orbit coupling, which lowers free atoms of Tl, Pb, Bi and Po, the cohesive energy is too high.", "The states at the Fermi level are averaged over about 0.1 eV.", "A label such as Bi1 counts that element's sites, in the structure's order.", "The formation energy is relative to fcc Pd (ferromagnetic in r²SCAN+rVV10, unlike the real metal; the moments lower that metal by about 10 meV per Pd atom), fcc Pt and rhombohedral Bi."], "values": {"formation_energy_eV_per_atom": -0.233, "energy_above_hull_meV_per_atom": 15, "cohesive_energy_eV_per_atom": 3.69, "band_gap_eV": 0.0, "states_at_fermi_level_per_eV_per_atom": 0.32, "unenhanced_sommerfeld_coefficient_mJ_per_K2_per_mol_of_atoms": 0.77, "density_g_per_cm3": 12.35, "volume_Å3_per_atom": 25.48, "magnetic_order": "none", "formation_energy_with_spin_orbit_eV_per_atom": -0.178, "band_gap_with_spin_orbit_eV": 0.0, "states_at_fermi_level_with_spin_orbit_per_eV_per_atom": 0.29, "dimensions_of_bonding": 3, "is_polar": false, "nearest_neighbours_Å": {"Pd–Bi": 2.77, "Pt–Bi": 2.78}, "neighbours": {"Pd": "6 Bi (2 at 2.77 and 4 at 2.79 Å) [octahedron, angles 84 to 96°]", "Pt": "6 Bi (4 at 2.78 and 2 at 2.79 Å) [octahedron, angles 84 to 96°]", "Bi1": "2 Pd at 2.77 and 2.79 Å, 1 Pt at 2.78 Å and 1 Bi at 3.04 Å", "Bi2": "2 Pt at 2.78 and 2.79 Å, 1 Pd at 2.79 Å and 1 Bi at 3.03 Å"}, "lowest_mixture_of_other_formulas": [{"formula": "PdBi2", "space_group": "Fm-3m", "share_of_atoms": 0.5, "formation_energy_eV_per_atom": -0.222, "structure_is_from": "Alexandria"}, {"formula": "PtBi2", "space_group": "Pbca", "share_of_atoms": 0.5, "formation_energy_eV_per_atom": -0.274, "structure_is_from": "the Materials Project"}], "energy_above_that_mixture_meV_per_atom": 15}, "structure": {"cell": {"a": 6.739, "b": 6.737, "c": 6.735, "beta": 90.58}, "sites": [["Pd", "2a", 0, 0, 0], ["Pt", "2d", 0.5, 0, 0.5], ["Bi", "4e", 0.1301, 0.1315, 0.3717], ["Bi", "4e", 0.3696, 0.6289, 0.3686]], "relaxed_in": "r²SCAN+rVV10", "before_relaxation": {"source": "a calculated one from the Alexandria database", "space_group": "P2_1/c", "cell": {"a": 6.82, "b": 6.818, "c": 6.817, "beta": 90.48}, "sites": [["Pd", "2a", 0, 0, 0], ["Pt", "2d", 0.5, 0, 0.5], ["Bi", "4e", 0.1308, 0.1319, 0.3707], ["Bi", "4e", 0.3692, 0.6296, 0.3681]]}}, "notes_on_the_results": {"notes": ["The values with spin–orbit coupling rest on a further run, with no atom moved. All the others leave it out. In our tests on four compounds of Pb, formation energies lay 0.12 eV per atom below measured enthalpies on average without the coupling, and 0.03 below with it. The coupling's change in the states at the Fermi level is only rough, above all near a band's edge, since its tetrahedra aren't corrected for the bands' curvature.", "The PdBi₂ in the mixture lies 8 meV per atom below a measured form, which is in space group C2/m (COD 9012855).", "Another structure of this formula, one from OQMD in space group P4/mmm, lies 21 meV per atom above the crystal.", "The relaxed crystal is itself among the listed phases, one from Alexandria.", "No lower state came from starting with parallel spins."], "on_the_method": {"known_error": "On compounds with a large volume per atom in our tests, it missed measured formation enthalpies by 0.06 eV per atom and volumes by 1.7% on average. Its competing phases and elements may have used any of our builds. Put on one zero, their energies agreed within 0.13 meV per atom in nine of ten, but about one magnetic run in fifty ended in another state."}}, "run_times": {"relaxation_and_ground_state": ["The learned potential PET-MAD, first guess at the structure, which DFT may not use (12 atoms): 16 s on 4 vCPUs (AMD EPYC).", "r²SCAN+rVV10 single point (12 atoms, 36 k-points, spin-polarised): 23 s on 4 vCPUs (AMD EPYC).", "r²SCAN+rVV10 single point, 4 runs (12 atoms): from 9 s (108 k-points, light settings) to 14 s (288 k-points) on 16 vCPUs (AMD EPYC), summing to 46 s.", "r²SCAN+rVV10 relaxation (12 atoms, 128 k-points, 5 steps): 19 s on 16 vCPUs (AMD EPYC).", "r²SCAN+rVV10 single point with band energies (12 atoms, 150 k-points, bands at 236 k-points): 18 s on 16 vCPUs (AMD EPYC).", "r²SCAN+rVV10 single point with density of states (12 atoms, 54 k-points, 432-point k-mesh for the density of states): 12 s on 16 vCPUs (AMD EPYC).", "r²SCAN+rVV10+SOC single point with density of states (12 atoms, 54 k-points, 432-point k-mesh for the density of states): 44 s on 16 vCPUs (Intel Xeon).", "Together these used 40 vCPU-minutes."]}}